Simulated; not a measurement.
{"series": "Rh(CH2CHCHCH2)(Cp)* → Rh(CH2CHCHCH)(Cp)* + H* (Cp is cyclopentadienyl, C5H5) on Rh(111)", "what_changes": "the layer that covers the face", "about": "These values are gathered from the members' own records, and the series may have further members that aren't given here. A pair of members is compared in the methods that have both. The methods disagree on it if two put it in opposite orders, each by more than any stated margin, and it's otherwise too close to tell if one is within that margin. Signs are counted likewise. A percentage is null where the mean size is within the margin. Agreement between methods doesn't show that they're right.", "quantities": [{"quantity": "the top above the free molecule, in eV", "methods_and_checks": ["Plane-wave PAW DFT. rev-vdW-DF2 made the structures and vibrations, from starts that learned potentials proposed, and r²SCAN+rVV10, optB88-vdW and RPBE are single points on those structures. optB88-vdW is close kin to rev-vdW-DF2, so their agreement shows little. RPBE has no dispersion, so it binds large fragments too weakly, to the slab and to each other. A star marks what is adsorbed. Energies are electronic, with no zero-point energy unless they say so. PET-MAD ran with D3 dispersion. A covered cell keeps its whole layer, and no barrier to getting through that is counted. Against 15 barriers of small molecules on Ru, Rh, Ir and NiAl, derived from measurements (three are those of functionals that match molecular beams, one of them RPBE), the mean absolute error was 0.41 eV (46% of the mean size) in rev-vdW-DF2, 0.50 (55%) in r²SCAN+rVV10, 0.35 (39%) in optB88-vdW and 0.16 (18%) in RPBE. On average rev-vdW-DF2 put the 7 from the gas 0.56 eV (77%) too low, the 5 splittings on the surface 0.29 eV (31%) too low and the 3 recombinations 0.28 eV (22%) too high. In rev-vdW-DF2, 29 differences between them of over 0.2 eV (0.87 on average) were 58% off, and 86% had the right sign. So rev-vdW-DF2 missed our pass mark (0.2 eV and 25%, with differences under 50% off and 85% right in sign). RPBE met it. Trends between faces are barely tested. No measured case had a halogen, a precursor or a large ligand, or was on Mo or a silicide. That check is of clean faces. Among spectators only two values were checked, water's binding among O on Ru and CO's barrier to burning among O on Rh (with 0.44 of a layer, against the measured 0.5), and the mean absolute error was 0.18 eV (20% of the mean size) in rev-vdW-DF2, 0.33 (37%) in r²SCAN+rVV10, 0.18 (21%) in optB88-vdW and 0.27 (30%) in RPBE. These are too few for a pass."], "members": [{"member": "none", "rev-vdW-DF2": -2.21, "r²SCAN+rVV10": -2.72, "optB88-vdW": -2.04, "RPBE": 0.38}, {"member": "(Cp)*, 3 in the cell, or 1.9 a nm² (Cp is cyclopentadienyl, C5H5)", "note": "Its own record lists doubts.", "rev-vdW-DF2": -1.04, "r²SCAN+rVV10": -1.52, "optB88-vdW": -0.9, "RPBE": 2.18}, {"member": "NH*, 9 in the cell, or 5.7 a nm²", "note": "Its own record lists doubts.", "rev-vdW-DF2": -0.19, "r²SCAN+rVV10": -0.63, "optB88-vdW": -0.1, "RPBE": 2.62}, {"member": "CO*, 12 in the cell, or 7.6 a nm²", "note": "On the lowest proposed path DFT couldn't converge this step's saddle, so the barrier is only an estimate, which may be too high or too low. Its own record lists doubts.", "rev-vdW-DF2": -1.54, "r²SCAN+rVV10": -2.13, "optB88-vdW": -1.54, "RPBE": 2.16}, {"member": "O*, 16 in the cell, or 10.2 a nm²", "note": "Its own record lists doubts.", "rev-vdW-DF2": -0.13, "r²SCAN+rVV10": -0.49, "optB88-vdW": -0.21, "RPBE": 1.59}, {"member": "H*, 20 in the cell, or 12.7 a nm²", "note": "Its own record lists doubts.", "rev-vdW-DF2": -0.81, "r²SCAN+rVV10": -1.21, "optB88-vdW": -0.71, "RPBE": 1.73}], "agreement": {"margin": 0.05, "all methods but RPBE": {"on_each_member's_sign": {"agree": 6, "disagree": 0}, "on_each_pair's_order": {"agree": 14, "disagree": 1}}, "all methods": {"on_each_member's_sign": {"agree": 0, "disagree": 6}, "on_each_pair's_order": {"agree": 8, "disagree": 6, "too_close_to_tell": 1}}, "r²SCAN+rVV10 against rev-vdW-DF2": {"on_each_member's_sign": {"agree": 6, "disagree": 0}, "on_each_pair's_order": {"agree": 15, "disagree": 0}, "mean_difference": -0.463, "mean_absolute_difference_as_percent_of_the_mean_size": 47.0, "mean_absolute_difference_in_changes_between_members_as_percent_of_their_mean_size": 10.4}, "optB88-vdW against rev-vdW-DF2": {"on_each_member's_sign": {"agree": 6, "disagree": 0}, "on_each_pair's_order": {"agree": 14, "disagree": 1}, "mean_difference": 0.07, "mean_absolute_difference_as_percent_of_the_mean_size": 9.8, "mean_absolute_difference_in_changes_between_members_as_percent_of_their_mean_size": 11.4}, "RPBE against rev-vdW-DF2": {"on_each_member's_sign": {"agree": 0, "disagree": 6}, "on_each_pair's_order": {"agree": 8, "disagree": 6, "too_close_to_tell": 1}, "mean_difference": 2.76, "mean_absolute_difference_as_percent_of_the_mean_size": 280.1, "mean_absolute_difference_in_changes_between_members_as_percent_of_their_mean_size": 82.8}}}]}